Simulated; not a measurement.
{"formula": "CsSmSiS4", "space_group": "P2_12_12_1", "property": "point defect", "of": {"defect": "Co on Sm's site"}, "method": {"name": "HSE06 supercell at one k-point, with the atoms held where r²SCAN+rVV10 left them after a search in PBEsol, and corrected for its size", "program": "VASP 6.6.1, with our DFT code for the band gap and the permittivities, and pydefect 0.10.1 for the correction", "known_error": "Twelve levels of V to Ni in five semiconductors, none an oxide or halide, lay 0.2 eV too near the valence band on average and up to 0.75."}, "notes": ["Charges from +4 to −2 were calculated, in a supercell of 112 atoms whose images lie 13.4 Å apart. There, at one mean-value k-point, away from Γ, VASP relaxed 37 defect structures with PBEsol, and then, with r²SCAN+rVV10, the best at each charge that the defect held. A relaxation stops, often at its first step in the second functional, once it is predicted to gain under 4 meV more in the first or 8 meV in the second, and that gain is counted. One that runs out of steps may have up to 50 meV left. The size correction (after Kumagai and Oba) uses a static permittivity of 6.3 to 11.0 by axis.", "An electron that might trap itself beside it wasn't sought.", "The remaining notes are on the crystal's structure and ground state.", "Sm is calculated as trivalent, with its 4f electrons held in the core, so their moment and levels are left out. Its PAW file is pslibrary's, regenerated with an added f projector that was set by agreement with VASP.", "Sm's empty 4f level may really lie below the conduction band, and narrow the gap.", "The gap in r²SCAN+rVV10 is usually too narrow, unless a real 4f level lies inside it."], "caution": "Some of these results are doubtful; see the notes after them.", "structure": {"cell": {"a": 6.378, "b": 6.708, "c": 17.629}, "sites": [["Cs", "4a", -0.0032, 0.0098, 0.0325], ["Sm", "4a", 0.2069, 0.5164, 0.728], ["Si", "4a", 0.2109, 0.0182, 0.3353], ["S", "4a", 0.0517, 0.5147, 0.0933], ["S", "4a", 0.0698, 0.7489, 0.8564], ["S", "4a", 0.1061, 0.246, 0.8482], ["S", "4a", 0.1181, 0.0651, 0.221]], "relaxed_in": "r²SCAN+rVV10", "starting_structure": "a measured one from the Crystallography Open Database"}, "values": {"stable_charges": null, "transition_levels": null}, "ground_state": {"method": "r²SCAN+rVV10", "program": "our DFT code", "energy_above_hull_meV_per_atom": 0, "magnetic_order_without_4f_moments": "none"}, "notes_on_the_results": {"notes": ["VASP then ran HSE06 on five of the defect's structures and on the perfect cell, with the atoms held. Those are the states that were stable in r²SCAN or might become so, with any other spin that lay lowest in PBEsol but that neither of the two could hold, and the hybrid hasn't tested any other charge. The valence-band top is the perfect cell's highest level, moved by r²SCAN's step from its k-point to the true top, and the gap of 3.8 eV is HSE06's by our DFT code. The 4f electrons of Sm are held in the core, so any band edge, level or trapping that they would bring is left out.", "Its levels in HSE06 aren't settled, since not every run finished soundly.", "Counting from the valence-band top, the study from r²SCAN+rVV10's energies, in the same gap, has (+2/0) at 0.74 eV; (0/−1) at 1.57 eV; (−1/−2) at 3.17 eV.", "These further numbers aren't settled. By HSE06's own states, at +2, 0, −1 and −2, (+2/0) lies 0.85 eV above the valence-band top, (0/−1) lies 1.14 eV above the valence-band top and (−1/−2) lies 0.30 eV below the conduction-band bottom."]}, "run_times": {"this_property": ["Our DFT code, r²SCAN single point, 2 runs (28 atoms): 24 s (12 k-points) and 89 s (60 k-points) on 4 vCPUs (Intel Xeon).", "Our DFT code, r²SCAN single point with band energies, 3 runs (28 atoms): from 26 s (12 k-points, bands at 13 k-points) to 70 s (36 k-points, bands at 4 k-points) on 4 vCPUs, summing to 2.3 min.", "Our DFT code, HSE06 single point with band energies (28 atoms, 8 k-points, bands at 2 k-points): 3.4 min on 32 vCPUs (Intel Xeon).", "Our DFT code, r²SCAN DFPT Γ-point phonons, permittivity and Born charges with their ground state (28 atoms, 12 k-points, 72-point k-mesh for the field's response in a reduced basis): 9.1 min on 16 vCPUs (AMD EPYC).", "pydefect, finite-size charge corrections, 44 runs: 2 to 4 s each on 4 vCPUs, summing to 1.9 min.", "Its runs, timed or not, include those on the perfect crystal, and the semilocal search for the defect's structures."]}}